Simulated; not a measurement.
{"formula": "Sr3LaB24", "space_group": "Cmmm", "property": "relaxed structure and formation energy", "method": {"name": "r²SCAN", "program": "dft", "known_error": "On alloys and other crystals with few anions or none in our tests, it missed measured formation enthalpies by 0.05 eV per atom and volumes by 1.5% on average. Its competing phases and elements may have used one too. Put on one zero, their energies agreed within 0.13 meV per atom in nine of ten, but about one magnetic run in fifty ended in another state."}, "notes": ["A learned potential took the relaxation's first steps, and DFT finished it. No distortion of lower symmetry was looked for, except any that an order of spins or orbitals brings, so the crystal may be unstable against one.", "The hull is built from a list of measured and predicted phases of these elements, in the same method. Most of those were relaxed by a learned potential and then loosely by DFT, which in a few left the potential's cell as it was.", "The states at the Fermi level are averaged over about 0.1 eV.", "A label such as Sr1 counts that element's sites, in the structure's order.", "Our list of phases has no other structure of this formula, so none was compared."], "values": {"formation_energy_eV_per_atom": -0.557, "energy_above_hull_meV_per_atom": 0, "cohesive_energy_eV_per_atom": 6.2, "band_gap_eV": 0.0, "states_at_fermi_level_per_eV_per_atom": 0.05, "unenhanced_sommerfeld_coefficient_mJ_per_K2_per_mol_of_atoms": 0.12, "density_g_per_cm3": 3.77, "volume_Å3_per_atom": 10.4, "magnetic_order": "none", "dimensions_of_bonding": 3, "is_polar": false, "nearest_neighbours_Å": {"B–B": 1.69, "Sr–B": 3.06, "La–B": 3.07}, "neighbours": {"Sr1 and Sr2": "24 B at 3.06 to 3.08 Å", "La": "24 B (20 at 3.07 and 4 at 3.08 Å)", "B1": "5 B (1 at 1.69 and 4 at 1.76 Å) and 4 Sr (2 at 3.06 and 2 at 3.07 Å)", "B2": "5 B (1 at 1.69 and 4 at 1.76 Å), 2 La at 3.07 Å and 2 Sr at 3.08 Å", "B3, B4 and B5": "5 B at 1.69 to 1.76 Å, 3 Sr at 3.07 to 3.08 Å and 1 La at 3.07 to 3.08 Å"}, "lowest_mixture_of_other_formulas": [{"formula": "SrB6", "space_group": "Pm-3m", "share_of_atoms": 0.5, "formation_energy_eV_per_atom": -0.527, "structure_is_from": "the Materials Project"}, {"formula": "SrLaB12", "space_group": "P4/mmm", "share_of_atoms": 0.5, "formation_energy_eV_per_atom": -0.581, "structure_is_from": "the Materials Project"}], "energy_above_that_mixture_meV_per_atom": -3}, "structure": {"cell": {"a": 8.351, "b": 11.811, "c": 5.904}, "sites": [["Sr", "2a", 0, 0, 0], ["Sr", "4j", 0, 0.2491, 0.5], ["La", "2b", 0.5, 0, 0], ["B", "4h", 0.1014, 0, 0.5], ["B", "4h", 0.3991, 0, 0.5], ["B", "8p", 0.1011, 0.2496, 0], ["B", "16r", 0.2496, 0.3244, 0.1489], ["B", "16r", 0.2495, 0.4256, 0.3511]], "relaxed_in": "r²SCAN", "before_relaxation": {"source": "a guess, made by putting other elements into another crystal's structure, and relaxing or resizing it with learned potentials", "space_group": "Cmmm", "cell": {"a": 8.374, "b": 11.863, "c": 5.91}, "sites": [["Sr", "2a", 0, 0, 0], ["Sr", "4j", 0, 0.2492, 0.5], ["La", "2b", 0.5, 0, 0], ["B", "4h", 0.1021, 0, 0.5], ["B", "4h", 0.3987, 0, 0.5], ["B", "8p", 0.1017, 0.2494, 0], ["B", "16r", 0.2498, 0.324, 0.1487], ["B", "16r", 0.2497, 0.4258, 0.3517]]}}, "notes_on_the_results": {"notes": ["The formation energy is relative to fcc Sr (ferromagnetic in r²SCAN, unlike the real metal; the moments lower it by about 8 meV per atom), double hcp La and α-rhombohedral B.", "The relaxed crystal is itself among the listed phases, one built by analogy with a form of LaSm₃B₂₄.", "No moments survive from a start with parallel spins."]}, "run_times": {"relaxation_and_ground_state": ["The learned potential PET-MAD, first guess at the structure, which DFT may not use (28 atoms): 12 s on 4 vCPUs (Intel Xeon).", "r²SCAN single point (28 atoms, 36 k-points, spin-polarised): 20 s on 4 vCPUs (AMD EPYC).", "r²SCAN single point, 3 runs (28 atoms): from 7 s (120 k-points, light settings) to 18 s (120 k-points, spin-polarised, light settings) on 16 vCPUs (AMD EPYC), summing to 38 s.", "r²SCAN relaxation (28 atoms, 175 k-points, 6 steps): 25 s on 16 vCPUs (AMD EPYC).", "r²SCAN single point with band energies (28 atoms, 180 k-points, bands at 137 k-points): 24 s on 16 vCPUs (AMD EPYC).", "Together these used 25 vCPU-minutes."]}}